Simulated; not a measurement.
{"formula": "CaPtNpO6", "space_group": "P-31c", "property": "Bader charges", "method": {"name": "r²SCAN, with Bader's analysis of the density", "program": "our DFT code", "known_error": "In our tests on over 100 crystals, our DFT code's and VASP's mean charges of an element differed by 0.01 e in the median, and by about 0.3 e at most, in perchlorates, where our DFT code's match a calculation with all the electrons."}, "notes": ["A Bader charge is not an oxidation state: in a salt it's usually smaller, and in an alloy it also counts how the atoms share the space.", "Our own script averages the atoms' charges, and gives any maximum of the density on a bond between two like atoms of a non-metal or metalloid to those atoms.", "The values leave out spin–orbit coupling.", "The remaining notes are on the crystal's structure and ground state.", "A partly filled 5f shell has several states in r²SCAN, and a calculation can end in one that is up to 0.1 eV per atom above the lowest, with another gap and another ranking of the magnetic orders.", "The ground state's moments on neptunium are the spins alone, without the orbital moments that spin–orbit coupling brings. The real moments on neptunium, and their order, may be quite different, or they may vanish.", "r²SCAN puts the filled 5f levels of neptunium too high and the empty ones too low, so the real gap may be much wider than r²SCAN's, as it was by 1.5 to 2 eV in our tests of three dioxides.", "With spin–orbit coupling a gap in r²SCAN is usually too narrow, so it needn't be nearer the real one than the gap without.", "r²SCAN can choose the wrong magnetic order, or give one to a crystal that really has none."], "caution": "The crystal's structure or ground state is in some doubt; see the notes after the results.", "values": {"mean_charges_e": {"Ca": 1.66, "Pt": 1.62, "Np": 2.77, "O": -1.01}, "mean_basin_volumes_Å3": {"Ca": 12.2, "Pt": 12.5, "Np": 14.1, "O": 14.3}}, "structure": {"cell": {"a": 5.283, "c": 10.284}, "sites": [["Ca", "2b", 0, 0, 0], ["Pt", "2c", "1/3", "2/3", 0.25], ["Np", "2d", "2/3", "1/3", 0.25], ["O", "12i", 0.0089, 0.3569, 0.1408]], "relaxed_in": "r²SCAN", "starting_structure": "a calculated one from the Alexandria database"}, "ground_state": {"method": "r²SCAN", "program": "our DFT code", "energy_above_hull_meV_per_atom": 33, "magnetic_order": "ferromagnetic", "kind_of_order_is_decided_in_this_method": false}, "notes_on_the_results": {"notes": ["The remaining notes are on the crystal's structure and ground state.", "The magnetic order is undecided, since the lowest states are too close to rank with confidence."]}, "run_times": {"this_property": ["Our DFT code, r²SCAN single point with Bader charges (18 atoms, 196 k-points, spin-polarised): 18 s on 16 vCPUs (Intel Xeon)."]}}